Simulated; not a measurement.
{"formula": "Na2AgPSe4", "space_group": "I-4", "property": "orbital make-up of the electronic states", "method": {"name": "r²SCAN+rVV10, with Löwdin's projections of the states", "program": "our DFT code", "known_error": "In our tests on 61 crystals, our DFT code and VASP agreed within 0.05 eV on a centre and 1 point on a share nine times in ten, but another choice of orbitals often changes a share by 10 to 60% of itself, and typically moves a centre by 0.1 eV, or by 0.3 for an early metal's d and 0.7 for a metal's p."}, "notes": ["Our DFT code projects the states on free atoms' orbitals, made orthogonal by Löwdin's method, and our own script averages over energy, so counts and shares are approximate.", "A shell's centre is the mean energy of the middle 80% of its filled states, over all its element's atoms, and its marks are the means around their 10% and 90% points. Its count includes its share of the bonds, so a formally empty shell has one too.", "Energies are from the valence-band top, and states are counted down to −12 eV, or −17 for P 3p and Se 4p. A shell may have gaps between its marks, so its centre is a mean and needn't be a level. Weight in a distant band can pull a mark far out, and the centre too.", "The shares of the highest filled and the lowest empty state are means over any states that are degenerate with them. Those within 0.3 eV can differ, since a flatter band nearby can outweigh that state.", "The rest of the states lies in shells that aren't named, such as most elements' outer s, or in no orbital, as between the atoms. Most metals' empty p shells aren't projected on, so their neighbours' counts and shares take in part of that weight.", "These states are calculated without spin–orbit coupling, which would split Se 4p.", "The remaining notes are on the crystal's structure and ground state.", "r²SCAN+rVV10 puts Cu's and Ag's filled d levels too high, so such a compound's gap is typically 0.6 to 1.1 eV too narrow, and can close."], "values": {"filled_shells": {"Ag 4d": {"electrons_per_atom": 9.8, "centre_eV": -3.8, "lower_mark_eV": -4.7, "upper_mark_eV": -2.1}, "P 3p": {"electrons_per_atom": 3.0, "centre_eV": null, "lower_mark_eV": null, "upper_mark_eV": -3.9}, "Se 4p": {"electrons_per_atom": 4.7, "centre_eV": -2.84, "lower_mark_eV": -6.0, "upper_mark_eV": -0.9}}, "shares_within_0.3_eV_of_the_valence_band_top_percent": {"Se 4p": 77, "Ag 4d": 17, "P 3p": 1, "the rest": 5}, "shares_within_0.3_eV_of_the_conduction_band_bottom_percent": {"Se 4p": 59, "Ag 4d": 4, "P 3p": 1, "the rest": 36}, "shares_of_the_highest_filled_state_percent": {"Se 4p": 77, "Ag 4d": 16, "the rest": 7}, "shares_of_the_lowest_empty_state_percent": {"Se 4p": 61, "Ag 4d": 6, "the rest": 33}}, "structure": {"cell": {"a": 7.344, "c": 7.401}, "sites": [["Na", "2a", 0, 0, 0], ["Na", "2c", 0, 0.5, 0.25], ["Ag", "2b", 0, 0, 0.5], ["P", "2d", 0, 0.5, 0.75], ["Se", "8g", 0.1652, 0.3117, 0.5822]], "relaxed_in": "r²SCAN+rVV10", "starting_structure": "a calculated one from the Alexandria database"}, "ground_state": {"method": "r²SCAN+rVV10", "program": "our DFT code", "energy_above_hull_meV_per_atom": 35, "magnetic_order": "none"}, "notes_on_the_results": {"notes": ["Part of P 3p lies far down, among the s bands, which pull its lower mark down to −13.4 eV, and can pull its centre too, which comes out at −7.12 eV, so neither is given as a value."]}, "run_times": {"this_property": ["Our DFT code, r²SCAN+rVV10 single point with density of states (8 atoms, 5×5×5 k-mesh, 11×11×11 k-mesh for the density of states): 27 s on 16 vCPUs (Intel Xeon)."]}}